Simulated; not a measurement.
{"formula": "Pb3Bi2S6", "space_group": "Cmcm", "property": "relaxed structure and ground state", "method": {"name": "rVV10", "program": "VASP 6.6.1", "in_general": "The crystal is relaxed with density functional theory in VASP, a plane-wave PAW code, using rVV10, a nonlocal van der Waals functional, with spin. DFT starts from a learned potential's guess (PET-MAD or PET-OMat) where that lies near the starting structure, and from the starting structure too where the guess goes far. A few collinear magnetic orders are tried wherever a moment survives, and the relaxation keeps the starting symmetry unless such an order lowers it. All this is at 0 K, for perfectly ordered crystals, without zero-point energy, spin–orbit coupling or a Hubbard U. VASP gives the energies, forces and stresses, and our own optimiser moves the atoms and the cell, with the stress corrected for the finite cutoff.", "caveats": ["Spin–orbit coupling, which is left out, may narrow or close this gap. In our tests on 266 insulators with bismuth, pooled over methods from PBE and r²SCAN to hybrids and G₀W₀, it took 0.45 eV off the gap in the median, and up to 1.7.", "The real crystal has Pb and Bi mixed almost equally on two sites. This is an ordered model of it, with Bi on the one that it seems to prefer."]}, "structure": {"cell": {"a": 4.145, "b": 13.68, "c": 20.944}, "sites": [["Pb", "4c", 0, 0.1733, 0.25], ["Bi", "8f", 0, 0.0865, 0.6347], ["Pb", "8f", 0, 0.359, 0.5457], ["S", "4a", 0, 0, 0], ["S", "4c", 0, 0.8215, 0.25], ["S", "8f", 0, 0.2762, 0.1], ["S", "8f", 0, 0.4519, 0.6657]], "relaxed_in": "rVV10", "starting_structure": "a guess, made by exchanging Pb and Bi on two sites of an entry of the Crystallography Open Database", "before_relaxation": {"space_group": "Cmcm", "cell": {"a": 4.09, "b": 13.58, "c": 20.51}, "sites": [["Pb", "4c", 0, 0.1632, 0.25], ["Bi", "8f", 0, 0.082, 0.6428], ["Pb", "8f", 0, 0.3622, 0.5441], ["S", "4a", 0, 0, 0], ["S", "4c", 0, 0.81, 0.25], ["S", "8f", 0, 0.275, 0.087], ["S", "8f", 0, 0.457, 0.673]]}}, "values": {"volume_Å3_per_atom": 26.99, "density_g_per_cm3": 6.89, "formation_energy_eV_per_atom": -0.524, "band_gap_eV": 0.72, "least_direct_gap_eV": 0.73, "magnetic_order": "none"}, "notes_on_the_results": {"notes": ["Relaxed Pb₃Bi₂S₆: space group Cmcm, 22 atoms in the primitive cell, 26.99 Å³ per atom, 6.89 g/cm³", "Neighbours: Pb1 has 8 S (2 at 2.90, 4 at 3.22 and 2 at 3.44 Å). Bi has 6 S at 2.72 to 3.06 Å [BiS₆ octahedron, uneven bonds, angles 86 to 96°]. Pb2 has 6 S at 2.82 to 3.26 Å [PbS₆ octahedron, uneven bonds, angles 86 to 98°]. S1 has 4 Pb at 2.99 Å and 2 Bi at 3.06 Å. S2 has 2 Bi at 2.72 Å and 2 Pb at 2.90 Å. S3 has 2 Bi at 2.89 Å and 4 Pb (2 at 3.00, 1 at 3.26 and 1 at 3.44 Å). S4 has 3 Pb (1 at 2.82 and 2 at 3.22 Å) and 2 Bi at 2.85 Å.", "DFT ends in this structure both from the starting structure and from a learned potential's guess.", "Formation energy: −0.524 eV per atom, from fcc Pb (space group Fm-3m), rhombohedral Bi (space group R-3m) and orthorhombic S₈ (space group Fddd).", "Magnetism: no moments survive from a start with parallel spins.", "Band gap (rVV10): 0.72 eV, indirect, from a point near k = (0, 0.67, 0) to the zone-boundary point k = (0, 1, 0). At their nearest, the two edges' k-points lie 0.15 Å⁻¹ apart. The least direct gap is 0.73 eV, at the zone-boundary point k = (0, 1, 0). Spin–orbit coupling, which is left out, may narrow or close this gap. In our tests on 266 insulators with bismuth, pooled over methods from PBE and r²SCAN to hybrids and G₀W₀, it took 0.45 eV off the gap in the median, and up to 1.7. Here k is in the reciprocal axes of the conventional cell."]}, "run_times": {"this_calculation": ["The learned potential PET-MAD, first guess at the structure, which DFT may not use (22 atoms): 9 s on 4 vCPUs (Intel Xeon).", "VASP, rVV10 single point, 2 runs (22 atoms, 12 k-points, spin-polarised, light settings): 1.8 to 1.9 min each on 32 vCPUs (AMD EPYC).", "The learned potential PET-OMat, finite-difference Hessian to precondition DFT's relaxation, 4 runs (22 atoms): 12 to 15 s each on 4 vCPUs (AMD EPYC), summing to 53 s.", "VASP, rVV10 relaxation, 4 runs (22 atoms): from 8.1 min (40 k-points, 3 steps) to 11 min (24 k-points, 7 steps) on 32 vCPUs, summing to 36 min.", "VASP, rVV10 single point with band energies (22 atoms, 40 k-points, bands at 82 k-points): 9.8 min on 32 vCPUs (AMD EPYC).", "Together these used 27 vCPU-hours."]}}